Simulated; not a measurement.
{"formula": "Ag2GeTe2Se", "space_group": "Cmc2_1", "property": "spontaneous polarisation and its reversal", "method": {"name": "r²SCAN+rVV10, with a search for a non-polar structure from which the Berry phase could be followed, at 0 K", "program": "The DFT code, with our own scripts for that search", "known_error": "In our tests on eight crystals a second program repeated the reference's energy within about 4 meV per atom, but those references all had sound paths to their crystals, and lay less than 200 meV per atom above them."}, "notes": ["The reference was relaxed with its symmetry held, and is given with its own axes, origin and order of sites.", "The search went on to far references, which take a large shear, or a shift of over 1.2 Å for some atom or 0.56 Å as a root mean square.", "Of three far references that were found, DFT was given only the one that a learned potential, PET-OMat, chose after relaxing each itself. No value here is the potential's.", "The values leave out spin–orbit coupling.", "The remaining notes are on the crystal's structure and ground state.", "r²SCAN+rVV10 puts Cu's and Ag's filled d levels too high, so such a compound's gap is typically 0.6 to 1.1 eV too narrow, and can close."], "values": {"spontaneous_polarisation_μC_per_cm2": null, "switching_barrier_upper_bound_meV_per_atom": null, "polar_well_depth_upper_bound_meV_per_atom": 8.8, "ideal_switching_field_upper_bound_MV_per_cm": null, "reference_energy_above_the_crystal_meV_per_atom": 8.8, "reference_structure": {"space_group": "Cmcm", "cell": {"a": 17.192, "b": 5.799, "c": 5.699}, "sites": [["Ag", "8g", 0.1607, 0.2467, 0.25], ["Ge", "4c", 0, 0.7021, 0.25], ["Te", "8g", 0.1675, 0.7495, 0.25], ["Se", "4c", 0, 0.2695, 0.25]]}}, "structure": {"cell": {"a": 13.163, "b": 7.478, "c": 7.023}, "sites": [["Ag", "8b", 0.1513, 0.165, 0], ["Ge", "4a", 0, 0.3503, 0.4902], ["Te", "8b", 0.1616, 0.1884, 0.3897], ["Se", "4a", 0, 0.3504, 0.851]], "relaxed_in": "r²SCAN+rVV10", "starting_structure": "a calculated one from the Alexandria database"}, "ground_state": {"method": "r²SCAN+rVV10", "program": "dft", "energy_above_hull_meV_per_atom": 44, "magnetic_order": "none"}, "notes_on_the_results": {"notes": ["No polarisation or barrier is given. The reference is a non-polar structure halfway to the reversed crystal, but it has no gap, or one under 0.15 eV, in r²SCAN+rVV10 (whose gaps are usually too narrow). Each atom is taken straight to a nearby place of its kind in the reversed copy, so routes on which a group turns far, and most on which layers slide, aren't tried.", "A far one, in space group I4/mmm, lies 19.1 meV per atom above the crystal. It gives no polarisation, since it has no gap, or one under 0.15 eV, in r²SCAN+rVV10 (whose gaps are usually too narrow)."]}, "run_times": {"this_property": ["r²SCAN+rVV10 relaxation, 5 runs (12 atoms): from 18 s (160 k-points, 7 steps) to 32 s (72 k-points, 22 steps) on 16 vCPUs (AMD EPYC), summing to 1.9 min.", "r²SCAN+rVV10 single point, 2 runs (12 atoms, 288 k-points): 11 to 15 s each on 16 vCPUs (AMD EPYC).", "The learned potential PET-OMat, screening of polarisation-switching paths (12 atoms, 3 paths): 20 s on 4 vCPUs (AMD EPYC).", "Together these used 39 vCPU-minutes."]}}